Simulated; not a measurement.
{"film": "amorphous InGaZnO₄ of low density (4.75 g/cm³)", "defect": "an oxygen vacancy", "method": "Plane-wave PAW DFT in VASP 6.6.1, with the potentials In_d, Ga_d_GW, Zn, O and H, at 450 eV, in a periodic amorphous cell of about 72 metal atoms, made self-consistent at the one k-point (¼, ¼, ¼). Each run begins with a rough one in PBEsol, which in a charged cell gives a BRMIX warning, as it starts from neutral atoms. Every run is a single point at a structure that r²SCAN relaxed in our DFT code, in a cell that a learned potential had quenched. A defect's structure is a minimum from a search about one site. It needn't be the lowest there, nor its charge the stable one. The cell has one defect for about 100 O, and a uniform background cancels any charge. Its O are matched to the perfect film's by the least movement, which also names any vacant site, and a distance from the defect is from the nearest of that site and its H. r²SCAN and LAK are meta-GGAs, and HSE06 is a screened hybrid. A shift is a core electron's binding energy, as XPS sees it, less its element's mean in the perfect cell. An initial-state shift has no hole, and is that of the depth of r²SCAN's 1s level, for the metals too. A shift with the hole comes from the cost in total energy of taking an electron from one atom's O 1s, In 3d, Ga 2p or Zn 2p shell and out of the cell, while the valence electrons relax, without spin, and the atoms and the other core electrons are held. That cost less the 1s level's depth is set against its mean over eight O, or two atoms of that metal, drawn at random from the perfect cell, and the difference is added to the initial-state shift. A defect's cell is aligned with the perfect one on the levels of the half of the atoms that lie furthest from the defect. The atoms described are any hydroxyl's O, the nearest metal to any H on metal and, where electrons are trapped, the nearby metal or pair of metals whose spheres gain most s electrons in r²SCAN. Beside an H, those must also match the metals that hold the electrons in our DFT code. If that leaves no O or no metal, the most changed one is added, which is that within 4 Å whose 1s level the defect moves most, up or down. In, Ga and Zn count as bonded to O within 2.65, 2.35 and 2.5 Å, and to H within 2.45, 2.2 and 2.25, and H to O within 1.3.", "film's_making": "The film is modelled by 8 cubic, periodic and stoichiometric cells of 168 atoms, with no surface and no hydrogen of their own. A learned potential cooled each from a melt, at 10 K/ps from 1,900 to 700 K, in a swollen box that it then released, which left it less dense, with wider voids. r²SCAN relaxed the cells to zero pressure, though a cube keeps a shear stress of about 1 GPa, and aged them: it put a vacancy (neutral, and +2) or a proton at each O, or a hydride beside each metal atom, relaxed, undid that and relaxed again, and kept any form that was over 0.04 eV lower with no O–O or metal–metal bond. A wider search can still find lower ones. A sputtered or ALD film isn't made so, and its structure may differ.", "known_errors": "An initial-state shift can have the wrong sign beside a defect: in our first 450 or so defects, r²SCAN's hole added 0.4 to 1.0 eV at a hydroxyl, and took 0.3 to 1.0 eV from a metal with trapped electrons, 0.2 ± 0.1 from a hydride's metal and 0.1 ± 0.2 from an O beside a vacancy. Beside a charged defect that was alone, with no free carriers, the shifts would be roughly 0.2 eV higher for each positive charge and lower for each negative one, which can be 100% of them, and that isn't added. The few drawn atoms leave the zero of the shifts with a hole unsure by about 0.04 eV, or 8% of a shift of 0.5 eV. In five defects' cells, a cutoff of 600 eV or four k-points moved r²SCAN's shifts by at most 0.01 eV, or 2% of their mean size. Between gases, such shifts were within about 5% of those of PySCF with all electrons, though each metal had only two or three gases. No larger cell was tried, and no second code has repeated a film.", "lab_check": "Against hydroxyls' measured O 1s shifts in eight crystalline hydroxides and oxyhydroxides, r²SCAN's were 14% (0.16 eV) off on average, mostly too small, which passes our bar of 25%. LAK's and HSE06's were 12% off. In amorphous InGaZnO₄, ZnGa₂O₄ and ZnAl₂O₄, seven separations of O 1s from a metal's line, less the same in that metal's own oxide, were 92% (0.23 eV) off in r²SCAN, which misses that bar, though the sources themselves scatter by 0.1 to 0.3 eV. The shifts of metal–metal bonds in GaSe and InSe had the right sign and were 33% too small, but are too few for a test. No shift at a vacancy or a hydride was checked.", "series": "XPS shifts: oxygen vacancies in amorphous InGaZnO₄ of low density (4.75 g/cm³)", "cell": {"name": "cell 4, site 97", "atoms_with_no_defect": "In24 Ga24 Zn24 O96", "side_Å": 13.71, "film's_density_g/cm³": 4.75}, "charge": "0", "metals_about_the_vacant_site_in_the_perfect_film": "In2Zn", "atoms_within_4_Å_of_the_defect_or_described_below,_by_their_numbers_in_this_cell,_xyz_in_Å": "the vacant site: 0.00 0.00 0.00; In 18: 1.92 0.49 -0.61; In 13: -0.31 -0.02 -2.17; Zn 71: 1.02 0.10 2.25; O 131: 0.72 -1.75 1.89; O 89: 1.86 1.43 1.29; Zn 55: -1.23 -1.88 1.67; O 76: -2.70 -0.90 0.67; O 127: 2.61 -1.57 -0.50; O 74: -0.24 -2.19 -2.38; O 94: -2.23 0.46 -2.56; Zn 50: 2.03 -2.88 0.83; O 145: -1.95 -0.94 3.31", "atoms": [{"line": "O 1s of atom 89", "is": "the most changed O within 4 Å", "neighbours_(and_how_many_O_each_metal_has)": "Zn at 1.85 Å (3 O), Ga at 1.90 Å (4 O), In at 2.12 Å (3 O)", "from_the_defect_Å": 2.68, "in_the_perfect_film": "Ga at 1.83 Å (4 O), Zn at 1.94 Å (4 O), In at 2.08 Å (4 O)", "moved_from_there_Å": 0.19, "initial-state_shift_in_r²SCAN_eV": 0.42, "of_which_the_change_from_the_perfect_film_eV": 0.7, "shift_with_the_hole_eV": {"r²SCAN": 0.34, "LAK": 0.34, "HSE06": 0.34}}, {"line": "In 3d of atom 13", "is": "a metal with a share of the trapped electrons", "neighbours": "O at 2.01, 2.18 and 2.21 Å; nearest metal In at 2.77 Å", "from_the_defect_Å": 2.19, "in_the_perfect_film": "O at 1.99, 2.09, 2.15, 2.21 and 2.37 Å; nearest metal Ga at 3.12 Å", "moved_from_there_Å": 1.69, "s_electrons_gained_in_r²SCAN": 0.14, "initial-state_shift_in_r²SCAN_eV": 0.52, "of_which_the_change_from_the_perfect_film_eV": 0.43, "shift_with_the_hole_eV": {"r²SCAN": 0.08, "LAK": 0.07, "HSE06": 0.07}}, {"line": "In 3d of atom 18", "is": "a metal with a share of the trapped electrons", "neighbours": "O at 2.04, 2.12 and 2.17 Å; nearest metal In at 2.77 Å", "from_the_defect_Å": 2.07, "in_the_perfect_film": "O at 2.02, 2.07, 2.08 and 2.10 Å; nearest metal Zn at 2.78 Å", "moved_from_there_Å": 0.24, "s_electrons_gained_in_r²SCAN": 0.09, "initial-state_shift_in_r²SCAN_eV": 0.57, "of_which_the_change_from_the_perfect_film_eV": 0.25, "shift_with_the_hole_eV": {"r²SCAN": 0.16, "LAK": 0.15, "HSE06": 0.15}}], "other_atoms_within_4_Å": {"columns": "the atom (and its neighbours), its distance from the defect in Å, its initial-state shift in r²SCAN, and the change in that from the perfect film, in eV", "rows": ["Zn 71 (3 O, was 4 O) 2.47 0.81 0.70", "O 131 (Zn4) 2.68 0.46 0.56", "Zn 55 (4 O) 2.80 0.32 -0.33", "O 76 (Ga2Zn, was InGa2Zn) 2.93 0.03 -0.62", "O 127 (InGaZn) 3.08 0.21 -0.18", "O 74 (In2Ga) 3.24 0.08 -0.38", "O 94 (InZn2) 3.43 -0.14 0.30", "Zn 50 (4 O) 3.62 0.07 -0.01", "O 145 (Ga2Zn) 3.95 0.30 -0.23"]}, "initial-state_shifts_in_r²SCAN_of_the_cell's_95_O": {"mean_change_from_the_perfect_film_of_the_7_within_4_Å_eV": 0.02, "greatest_eV": {"here": 0.98, "at_the_same_sites_in_the_perfect_film": 0.94}, "number_over_+0.8_eV": {"here": 2, "at_the_same_sites_in_the_perfect_film": 2}}, "mean_seconds_for_one_hole_on_16_vCPUs,_with_the_last_two_starting_from_r²SCAN's_orbitals": {"the start in PBEsol": 664, "r²SCAN": 649, "LAK": 819, "HSE06": 2904}, "run_times": ["r²SCAN ground state, with core levels and field gradients, in VASP, 2 runs (167 to 168 atoms): 566 to 719 s each on 16 vCPUs (AMD EPYC, Intel Xeon).", "single points with a core hole in r²SCAN, then LAK, then HSE06, in VASP, 3 runs (167 atoms): 4,609 to 5,395 s each on 16 vCPUs (AMD EPYC).", "LAK ground state, with core levels and field gradients, in VASP (167 atoms): 1,157 s on 16 vCPUs (AMD EPYC).", "HSE06 ground state, with core levels and field gradients, in VASP (167 atoms): 2,537 s on 16 vCPUs (Intel Xeon)."]}